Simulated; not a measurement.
{"formula": "C8H12Cl4FeN6", "space_group": "P-1", "property": "relaxed structure and formation energy", "method": {"name": "r²SCAN+rVV10", "program": "dft", "known_error": "On molecular and organic crystals with hydrogen in our tests, none with a Hubbard U, it put 14 formation energies 0.1 eV per atom below their measured enthalpies, and made volumes 5% too small, on average. Its competing phases and elements may have used any of our builds. Put on one zero, their energies agreed within 0.13 meV per atom in nine of ten, but about one magnetic run in fifty ended in another state."}, "notes": ["The hull is built from a list of measured and predicted phases of these elements, in the same method. Most of those were relaxed by a learned potential and then loosely by DFT, which in a few left the potential's cell as it was.", "In our tests the cohesive energies of 22 transition metals missed by 0.4 eV per atom on average, and a compound carries its elements' errors in proportion.", "The formation energy leaves out zero-point energy, which matters with so much hydrogen, and in our tests those of compounds rich in N–H bonds lay 0.06 to 0.19 eV per atom below their measured enthalpies.", "The cohesive energy is relative to free atoms, and not to free molecules.", "An organic compound can lie far above the hull and still keep, since its bonds change only over high barriers.", "The groups are judged by their atoms' distances, and leave out bonds to metals.", "A label such as C1 counts that element's sites, in the structure's order.", "The formation energy is relative to ferromagnetic bcc Fe, graphite, N₂ molecules, H₂ molecules and Cl₂ molecules.", "Our list of phases has no other structure of this formula, so none was compared.", "Its gap is called direct or indirect in the zone of the magnetic cell, which is twice as large as the crystal's primitive cell and folds its bands.", "Without a U, the gap in r²SCAN+rVV10 of a compound with moments on an open d shell can be several times too narrow.", "r²SCAN+rVV10 can choose the wrong magnetic order, or give one to a crystal that really has none."], "values": {"formation_energy_eV_per_atom": -0.316, "energy_above_hull_meV_per_atom": 159, "cohesive_energy_eV_per_atom": 4.47, "band_gap_eV": 0.69, "gap_is_direct": false, "least_direct_gap_eV": 0.76, "density_g_per_cm3": 1.99, "volume_Å3_per_atom": 10.49, "magnetic_order": "antiferromagnetic", "kind_of_order_is_decided_in_this_method": true, "net_moment_μB_per_formula_unit": 0.0, "covalent_groups_of_non_metals_per_formula_unit": {"C4H6N3": 2}, "dimensions_of_bonding": 0, "is_polar": false, "nearest_neighbours_Å": {"N–H": 1.02, "C–H": 1.08, "C–N": 1.32, "Fe–N": 2.13, "H–Cl": 2.16, "Fe–Cl": 2.43}, "neighbours": {"Fe": "2 N at 2.13 Å (180° apart) and 4 Cl (2 at 2.43 and 2 at 2.47 Å) [FeN₂Cl₄ octahedron]", "C1, C3 and C4": "1 H at 1.08 Å, 1 C at 1.36 to 1.42 Å and 1 N at 1.32 to 1.36 Å (C–C–N 120 to 122°)", "C2": "2 N at 1.32 and 1.35 Å and 1 C at 1.42 Å", "N1": "2 H at 1.02 Å (119° apart) and 1 C at 1.32 Å", "N2": "2 C at 1.32 and 1.36 Å (119° apart) and 1 Fe at 2.13 Å", "N3": "1 H at 1.02 Å and 2 C at 1.35 Å (C–N–C 121°)", "H1 and H4": "1 N at 1.02 Å, facing 1 Cl at 2.47 to 2.48 Å (N–H···Cl 133 to 138°)", "H2, H5 and H6": "1 C at 1.08 Å", "H3": "1 N at 1.02 Å, facing 1 Cl at 2.16 Å (N–H···Cl 171°)", "Cl1": "1 Fe at 2.43 Å", "Cl2": "1 H at 2.16 Å (bonded to another atom) and 1 Fe at 2.47 Å"}, "lowest_mixture_of_other_formulas": [{"formula": "NH4Cl", "space_group": "P-43m", "share_of_atoms": 0.581, "formation_energy_eV_per_atom": -0.706, "structure_is_from": "the Materials Project"}, {"formula": "C", "share_of_atoms": 0.258}, {"formula": "N2", "space_group": "P4_2/mnm", "share_of_atoms": 0.081, "formation_energy_eV_per_atom": -0.047, "structure_is_from": "the Materials Project"}, {"formula": "FeCl2", "space_group": "R-3m", "share_of_atoms": 0.048, "formation_energy_eV_per_atom": -1.148, "structure_is_from": "the Materials Project"}, {"formula": "FeN", "space_group": "F-43m", "share_of_atoms": 0.032, "formation_energy_eV_per_atom": -0.187, "structure_is_from": "the Materials Project"}], "energy_above_that_mixture_meV_per_atom": 159}, "measured": ["Measured at 150 K: a = 7.177 Å, b = 7.335 Å, c = 7.885 Å, α = 115.54°, β = 110.29° and γ = 96.89° (Rusbridge et al., Dalton transactions, 2018; COD 7046304). The relaxed volume is 2.4% smaller. In the measured cell, the relaxed fractional coordinates put every atom but H within 0.10 Å of its measured place, and every H within 0.25 Å. A measured place of H is often rough, above all where it was found with X-rays, which hardly see H and put it too near the atom that it is bonded to.", "Measured: volume 10.74 Å³/atom (150 K, diffraction)."], "structure": {"cell": {"a": 7.131, "b": 7.208, "c": 7.864, "alpha": 114.82, "beta": 110.24, "gamma": 97.71}, "sites": [["Fe", "1a", 0, 0, 0], ["C", "2i", 0.2445, 0.3067, 0.4749], ["C", "2i", 0.3789, 0.7676, 0.4704], ["C", "2i", 0.41, 0.4077, 0.67], ["C", "2i", 0.4465, 0.1366, 0.3291], ["N", "2i", 0.1995, 0.8096, 0.4443], ["N", "2i", 0.2637, 0.1701, 0.3034], ["N", "2i", 0.4043, 0.6308, 0.3049], ["H", "2i", 0.0762, 0.7461, 0.3004], ["H", "2i", 0.0948, 0.3348, 0.4495], ["H", "2i", 0.1885, 0.9172, 0.5731], ["H", "2i", 0.2812, 0.5557, 0.1575], ["H", "2i", 0.403, 0.5214, 0.8093], ["H", "2i", 0.4621, 0.0298, 0.1922], ["Cl", "2i", 0.1193, 0.6869, 0.9153], ["Cl", "2i", 0.2176, 0.1506, 0.8728]], "relaxed_in": "r²SCAN+rVV10", "before_relaxation": {"source": "a measured one from the Crystallography Open Database", "space_group": "P-1", "cell": {"a": 7.177, "b": 7.335, "c": 7.885, "alpha": 115.54, "beta": 110.29, "gamma": 96.89}, "sites": [["Fe", "1a", 0, 0, 0], ["C", "2i", 0.2574, 0.3158, 0.4875], ["C", "2i", 0.3714, 0.764, 0.4629], ["C", "2i", 0.421, 0.4161, 0.6791], ["C", "2i", 0.4507, 0.1375, 0.3363], ["N", "2i", 0.1966, 0.8067, 0.4394], ["N", "2i", 0.2726, 0.1734, 0.3126], ["N", "2i", 0.3957, 0.6243, 0.2978], ["H", "2i", 0.079, 0.74, 0.311], ["H", "2i", 0.1312, 0.3431, 0.4728], ["H", "2i", 0.198, 0.913, 0.572], ["H", "2i", 0.284, 0.57, 0.175], ["H", "2i", 0.4082, 0.5129, 0.7953], ["H", "2i", 0.4629, 0.0443, 0.2181], ["Cl", "2i", 0.1185, 0.6869, 0.9128], ["Cl", "2i", 0.2127, 0.1458, 0.8688]]}}, "notes_on_the_results": {"notes": ["DFT reaches this structure both by itself and after a learned potential has taken the relaxation's first steps. No distortion of lower symmetry was looked for, except any that an order of spins or orbitals brings, so the crystal may be unstable against one.", "The strongest bonds, judged by their lengths, form separate FeC₈N₆H₁₂Cl₄ groups, and the shortest contact between those is H–Cl at 2.16 Å. Between atoms other than H it is N–Cl at 3.17 Å."]}, "run_times": {"relaxation_and_ground_state": ["The learned potential PET-OMat, first guess at the structure, which DFT may not use (31 atoms): 29 s on 4 vCPUs (AMD EPYC).", "r²SCAN+rVV10 single point, 19 runs: from 6 s (31 atoms, 48 k-points, light settings) to 43 s (31 atoms, 150 k-points, spin-polarised) on 16 vCPUs (AMD EPYC), summing to 4.6 min.", "r²SCAN+rVV10 relaxation, 10 runs: from 19 s (31 atoms, 150 k-points, 2 steps) to 47 s (31 atoms, 4×4×4 k-mesh, spin-polarised, 12 steps) on 16 vCPUs (AMD EPYC), summing to 5.2 min.", "r²SCAN+rVV10 single point with band energies, 2 runs (62 atoms, 75 k-points, spin-polarised): 77 s (bands at 83 k-points) and 2.1 min (bands at 143 k-points) on 16 vCPUs (AMD EPYC).", "Together these used 3.6 vCPU-hours."]}}